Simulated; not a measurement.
{"formula": "CsRb2BO3", "space_group": "Pmmn", "property": "relaxed structure and formation energy", "method": {"name": "r²SCAN", "program": "dft", "known_error": "On oxides and halides in our tests, it missed measured formation enthalpies by 0.07 eV per atom and volumes by 1% on average. Its competing phases and elements may have used any of our builds. Put on one zero, their energies agreed within 0.13 meV per atom in nine of ten, but about one magnetic run in fifty ended in another state."}, "notes": ["A learned potential took the relaxation's first steps, and DFT finished it. No distortion of lower symmetry was looked for, except any that an order of spins or orbitals brings, so the crystal may be unstable against one.", "The hull is built from a list of measured and predicted phases of these elements, in the same method. Most of those were relaxed by a learned potential and then loosely by DFT, which in a few left the potential's cell as it was.", "A label such as O1 counts that element's sites, in the structure's order.", "The formation energy is relative to bcc Cs, bcc Rb, α-rhombohedral B and O₂ molecules.", "Our list of phases has no other structure of this formula, so none was compared.", "The gap in r²SCAN is typically 20 to 30% too narrow, by our tests."], "structure": {"origin_choice": 2, "cell": {"a": 6.247, "b": 7.112, "c": 6.432}, "sites": [["Cs", "2a", 0.25, 0.25, 0.0786], ["Rb", "4e", 0.25, 0.5186, 0.6233], ["B", "2b", 0.25, 0.75, 0.1825], ["O", "2b", 0.25, 0.75, 0.9668], ["O", "4f", 0.5575, 0.25, 0.7064]], "relaxed_in": "r²SCAN", "before_relaxation": {"source": "a calculated one, made by putting other elements into a structure from the Materials Project or the Crystallography Open Database and relaxing it with the learned potential PET-OMat", "space_group": "Pmmn", "origin_choice": 2, "cell": {"a": 6.316, "b": 7.238, "c": 6.542}, "sites": [["Cs", "2a", 0.25, 0.25, 0.0742], ["Rb", "4e", 0.25, 0.5193, 0.6259], ["B", "2b", 0.25, 0.75, 0.1834], ["O", "2b", 0.25, 0.75, 0.9693], ["O", "4f", 0.558, 0.25, 0.7059]]}}, "values": {"formation_energy_eV_per_atom": -2.029, "energy_above_hull_meV_per_atom": 18, "cohesive_energy_eV_per_atom": 4.44, "band_gap_eV": 3.06, "gap_is_direct": false, "least_direct_gap_eV": 3.12, "density_g_per_cm3": 4.21, "volume_Å3_per_atom": 20.41, "magnetic_order": "none", "dimensions_of_bonding": 3, "is_polar": false, "nearest_neighbours_Å": {"B–O": 1.39, "Rb–O": 2.75, "Cs–O": 3.07}, "neighbours": {"Cs": "6 O (2 at 3.07, 2 at 3.14 and 2 at 3.63 Å) and 2 Rb at 3.50 Å [4 more O at 4.00 Å]", "Rb": "5 O (1 at 2.75, 2 at 2.76 and 2 at 2.94 Å)", "B": "3 O (1 at 1.39 and 2 at 1.40 Å)", "O1": "1 B at 1.39 Å, 2 Rb at 2.75 Å and 4 Cs (2 at 3.14 and 2 at 3.63 Å)", "O2": "1 B at 1.40 Å, 4 Rb (2 at 2.76 and 2 at 2.94 Å) and 1 Cs at 3.07 Å"}, "shortest_distances_of_other_pairs_Å": {"Rb–B": 3.28, "Rb–Rb": 3.29, "Cs–B": 3.55}, "lowest_mixture_of_other_formulas": [{"formula": "Rb3BO3", "space_group": "P2_1/c", "share_of_atoms": 0.667, "formation_energy_eV_per_atom": -2.045, "structure_is_by_analogy": true}, {"formula": "Cs3BO3", "space_group": "Cmcm", "share_of_atoms": 0.333, "formation_energy_eV_per_atom": -2.049, "structure_is_from": "our own calculations"}], "energy_above_that_mixture_meV_per_atom": 18}, "notes_on_the_results": {"notes": ["No moments survive from a start with parallel spins.", "The band gap is indirect, from the zone-boundary point k = (0, 0, 0.5) to Γ. The least direct gap lies at Γ. Here k is in the reciprocal axes of the conventional cell."]}, "run_times": {"relaxation_and_ground_state": ["The learned potential PET-MAD, first guess at the structure, which DFT may not use (14 atoms): 13 s on 4 vCPUs (Intel Xeon).", "r²SCAN single point, 2 runs (14 atoms): 16 s (36 k-points, spin-polarised) and 21 s (150 k-points) on 4 vCPUs (Intel Xeon).", "r²SCAN relaxation (14 atoms, 36 k-points, 6 steps): 20 s on 4 vCPUs (Intel Xeon).", "r²SCAN single point with band energies (14 atoms, 36 k-points, bands at 72 k-points): 9 s on 16 vCPUs (Intel Xeon).", "r²SCAN single point with band energies (14 atoms, 36 k-points, bands at 15 k-points): 8 s on 4 vCPUs (AMD EPYC).", "Together these used 7.6 vCPU-minutes."]}}